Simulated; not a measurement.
{"formula": "CaLaTi2O6", "space_group": "P2", "property": "refractive index and optical absorption", "method": {"name": "r²SCAN+U by independent particles, moved to HSE06's gap, without excitons, local fields, phonons or spin–orbit coupling", "program": "dft", "known_error": "We have no test on magnets, and in our tests on 54 other crystals with direct gaps over 1.2 eV, it missed the refractive index measured below the gap by 3% on average."}, "notes": ["In a magnet one shift for all transitions is crude, and those within an ion's own shell, which colour many such crystals, are missing. r²SCAN+U misplaces the f levels of La, so the transitions from or to them are unreliable.", "HSE06 can hold up moments and open a false gap in a compound that is really a metal, as many with one d electron or a mixed valence are.", "The onsets share the error of HSE06's gap. In our tests on seven magnetic oxides of Ti or V, HSE06's gap was 0.9 to 2.2 eV wider than the measured one.", "The remaining notes are on the crystal's structure and ground state.", "The crystal lies 12 meV per atom above another structure of this formula, one built by analogy with a form of CaPrTi₂O₆, in space group Pc.", "r²SCAN+U can choose the wrong magnetic order, or give one to a crystal that really has none.", "A U can give moments to a compound with one d electron that really has none, as it does the metal SrVO₃, and VO₂, whose ions really pair.", "With a U, an order of the d orbitals can distort a crystal far more than it really does."], "caution": "Some of these results are doubtful; see the notes after them.", "structure": {"cell": {"a": 5.548, "b": 5.569, "c": 7.709, "beta": 90.77}, "sites": [["Ca", "1a", 0, 0, 0], ["Ca", "1d", 0.5, 0.5004, 0.5], ["La", "1b", 0, 0.0257, 0.5], ["La", "1c", 0.5, 0.5269, 0], ["Ti", "2e", 0.0001, 0.5159, 0.2491], ["Ti", "2e", 0.4986, 0.0153, 0.7491], ["O", "1a", 0, 0.4252, 0], ["O", "1b", 0, 0.5978, 0.5], ["O", "1c", 0.5, 0.0983, 0], ["O", "1d", 0.5, 0.9262, 0.5], ["O", "2e", 0.2339, 0.771, 0.7979], ["O", "2e", 0.2414, 0.2682, 0.2985], ["O", "2e", 0.2498, 0.7556, 0.2043], ["O", "2e", 0.2555, 0.284, 0.7046]], "relaxed_in": "r²SCAN+U (U = 1.4 eV on Ti)", "starting_structure": "a calculated one, made by putting other elements into a structure from the Materials Project or the Crystallography Open Database and relaxing it with the learned potential PET-OMat"}, "values": {"refractive_index_at_long_wavelengths": 2.65, "electronic_permittivity": 7.08, "refractive_index_at_589_nm": 1.57, "refractive_index_at_589_nm_by_polarisation": {"along b": 1.3, "along a": 1.29, "along c": 2.13}, "birefringence_at_long_wavelengths": 0.442, "birefringence_at_589_nm": 0.835, "abbe_number": null, "onset_of_direct_absorption_at_1_per_μm_eV": 1.13, "onset_above_band_gap_eV": 0.23, "onset_of_direct_absorption_at_10_per_μm_eV": 1.22, "direct_absorption_at_589_nm_per_μm": 9.0, "efficiency_of_an_ideal_solar_cell_0.5_μm_thick_by_direct_absorption_percent": 23.2}, "ground_state": {"method": "r²SCAN+U", "program": "dft", "energy_above_hull_meV_per_atom": 12, "magnetic_order": "antiferromagnetic", "kind_of_order_is_decided_in_this_method": false}, "notes_on_the_results": {"notes": ["Every transition is moved up by 0.56 eV, which makes the least direct gap 1.12 eV, as in HSE06. The band gap in HSE06 is 0.91 eV, and without phonons nothing is absorbed between the two.", "The transition across r²SCAN+U's least direct gap is forbidden or nearly so: its Kane energy 2|p|²/m is under 0.01 eV. No transition at that point up to 3.0 eV higher has a mean Kane energy of 1 eV.", "The polarisations' onsets lie close together: their spread, from where one reaches 1 per μm to where all do, is 0.01 eV.", "Up to 8 eV, the mean ε₂, smoothed by 0.1 eV, has peaks of 8.2 at 1.4 eV, 0.44 at 3.2 eV and 5.2 at 5.8 eV.", "Light of 589 nm lies above the direct gap, so the index there is the real part of a complex one, which we haven't tested and which can change fast with the wavelength. The mean index rises by 0.4750 from 656 to 486 nm, for an Abbe number of 1.2, which doesn't count, since the crystal absorbs at or near those wavelengths.", "The mean indices, the absorption, its onsets and the efficiency are from n and k averaged over the three principal polarisations, whose permittivities are the eigenvalues of the complex tensor. The electronic permittivity is the mean of those eigenvalues in the static limit, and so needn't be the mean index squared. At 589 nm the three polarisations have indices of 1.29, 1.30 and 2.13, and coefficients 4πk/λ of 11, 14 and 2.2 per μm. Where the polarisations differ much, a real film or powder can be far from their mean, depending on its grains' size and orientation.", "Sunlight (AM1.5G) offers 52.1 mA/cm² above the band gap of 0.91 eV, of which a film 500 nm thick on a mirror, with no reflection at its front, absorbs 41.1 by direct transitions. With only the radiative loss of a perfect absorber with that gap, a film's efficiency would be 23.2%.", "The remaining notes are on the crystal's structure and ground state.", "The crystal's structure is within 0.1 Å of space group C2.", "The crystal's relaxation began in space group R32 with 10 atoms in the primitive cell, and didn't keep that symmetry.", "The magnetic order is undecided, since the states that were compared may fill their orbitals differently.", "Against the structure on which the magnetic orders were first compared, the lowest one's relaxation strains the crystal by up to 1.5% and shifts atoms by up to 0.26 Å."]}, "run_times": {"this_property": ["HSE06 single point with band energies, 2 runs (40 atoms, 18 k-points, bands at 7 k-points, spin-polarised): 93 s to 1.7 min each on 32 vCPUs (AMD EPYC).", "PBEsol+U single point, 2 runs (40 atoms, 9 k-points, spin-polarised): 30 to 35 s each on 4 vCPUs (AMD EPYC).", "PBEsol+U search for the lowest filling of the orbitals (40 atoms, 9 k-points, spin-polarised, light settings): 6.2 min on 4 vCPUs (AMD EPYC).", "r²SCAN+U single point with independent-particle optics (40 atoms, 256 k-points, 128-point k-mesh for the optics, 378 bands, k·p interpolation between the k-points, spin-polarised): 10 min on 16 vCPUs (AMD EPYC).", "r²SCAN+U single point with independent-particle optics (40 atoms, 256 k-points, 1 k-point for the optics, 158 empty bands, spin-polarised): 11 min on 16 vCPUs (AMD EPYC).", "Together these used 7.7 vCPU-hours."]}}